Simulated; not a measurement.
{"formula": "CdThF6", "space_group": "Fm-3m", "property": "effective masses", "method": {"name": "r²SCAN without spin–orbit coupling or phonons, as the bare bands' conductivity masses, averaged over each edge's carriers at 300 K", "program": "The DFT code and BoltzTraP2 26.3.1", "known_error": "We have no test on the bands of thorium, whose masses depend strongly on the functional."}, "notes": ["The distance to the next band is the least at one k-point, among the states within 0.1 eV of the edge.", "In reality an actinide's 5f bands are much changed by spin–orbit coupling and by correlation, which are left out, so the figures for any edge that is made of them are only a rough guide.", "The remaining notes are on the crystal's structure and ground state.", "The gap of a halide in r²SCAN is typically 25 to 35% too narrow, by our tests.", "With spin–orbit coupling a gap in r²SCAN is usually too narrow, so it needn't be nearer the real one than the gap without."], "structure": {"cell": {"a": 8.914}, "sites": [["Cd", "4a", 0, 0, 0], ["Th", "4b", 0.5, 0.5, 0.5], ["F", "24e", 0.2493, 0, 0]], "relaxed_in": "r²SCAN", "starting_structure": "a calculated one from the Alexandria database"}, "values": {"electron_mass_mₑ": 0.75, "electron_density_of_states_mass_mₑ": 0.74, "effective_density_of_conduction_states_at_300_K_per_cm3": 1.6e+19, "conduction_bottom_at": "Γ", "distance_to_the_next_conduction_band_eV": 0.73, "hole_mass_mₑ": 1.2, "hole_density_of_states_mass_mₑ": 11, "effective_density_of_valence_states_at_300_K_per_cm3": 8.9e+20, "valence_top_at": "L", "distance_to_the_next_valence_band_eV": 0.0}, "ground_state": {"method": "r²SCAN", "program": "dft", "energy_above_hull_meV_per_atom": 111, "magnetic_order": "none"}, "notes_on_the_results": {"notes": ["Two bands meet at the valence top, to within 5 meV."]}, "run_times": {"this_property": ["r²SCAN single point with band energies, 3 runs (8 atoms, 4×4×4 k-mesh): from 5 s (bands at 20 k-points) to 14 s (bands at 123 k-points) on 4 vCPUs, summing to 28 s.", "r²SCAN single point with band energies, 3 runs (8 atoms, 4×4×4 k-mesh): from 6 s (bands at 247 k-points) to 9 s (bands at 320 k-points) on 16 vCPUs (Intel Xeon), summing to 23 s.", "BoltzTraP2, band interpolation and Boltzmann transport (8 atoms, 3 bands, 447 irreducible k-points): 13 s on 4 vCPUs (AMD EPYC).", "Together these used 8.9 vCPU-minutes."]}}